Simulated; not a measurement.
{"formula": "V3Rh", "space_group": "Pm-3n", "property": "Raman spectrum", "method": {"name": "harmonic modes at Γ, from force constants by perturbation theory in r²SCAN", "program": "The DFT code, with our own scripts for the modes and their symmetries", "known_error": "In our tests on 8 metals, half of 23 measured Raman lines were met within 2.1%, but three were 13 to 15% off."}, "notes": ["The lines' areas aren't calculated.", "The k-points can move a metal's low modes far: in our tests a denser mesh raised one by half in one metal, and made a large imaginary one real in another."], "caution": "Some of these results are doubtful; see the notes after them.", "structure": {"cell": {"a": 4.747}, "sites": [["V", "6c", 0.25, 0, 0.5], ["Rh", "2a", 0, 0, 0]], "relaxed_in": "r²SCAN", "starting_structure": "a measured one from the Crystallography Open Database"}, "values": {"lines_allowed_by_symmetry": 2, "strongest_line_cm-1": null, "strongest_line_percent_of_area": null, "strongest_line_efficiency_1e-9_per_cm_per_sr": null, "total_efficiency_1e-9_per_cm_per_sr": null, "lines": [{"frequency_cm-1": 287, "symmetry": "T2g", "kinetic_energy_and_motion": "V 100%"}, {"frequency_cm-1": 326, "symmetry": "Eg", "kinetic_energy_and_motion": "V 100%"}], "optical_modes_by_where_symmetry_allows_them": {"Raman": "Eg + T2g", "infrared": "2T1u", "neither Raman nor infrared": "A2g + T1g + 2T2u"}}, "ground_state": {"method": "r²SCAN", "program": "dft", "energy_above_hull_meV_per_atom": 0, "magnetic_order": "none"}, "notes_on_the_results": {"notes": ["In r²SCAN the crystal has no gap, so any laser would be in resonance.", "A separate calculation of its harmonic spectrum, by frozen waves, found no imaginary mode at its own wavevectors."]}, "run_times": {"this_property": ["r²SCAN DFPT Γ-point phonons with their ground state (8 atoms, 864 k-points): 3.2 min on 16 vCPUs (Intel Xeon)."]}}